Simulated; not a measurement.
{"formula": "Sr2Ir3PtGe4", "space_group": "P-4m2", "property": "orbital make-up of the electronic states", "method": {"name": "r²SCAN, with Löwdin's projections of the states", "program": "our DFT code", "known_error": "In our tests on 61 crystals, our DFT code and VASP agreed within 0.05 eV on a centre and 1 point on a share nine times in ten, but another choice of orbitals often changes a share by 10 to 60% of itself, and typically moves a centre by 0.1 eV, or by 0.3 for an early metal's d and 0.7 for a metal's p."}, "notes": ["Our DFT code projects the states on free atoms' orbitals, made orthogonal by Löwdin's method, and our own script averages over energy, so counts and shares are approximate.", "A shell's centre is the mean energy of the middle 80% of its filled states, over all its element's atoms, and its marks are the means around their 10% and 90% points. Its count includes its share of the bonds, so a formally empty shell has one too.", "Energies are from the Fermi level, and states are counted down to −12 eV, or −17 for Ge 4s and Ge 4p. A shell may have gaps between its marks, so its centre is a mean and needn't be a level. Weight in a distant band can pull a mark far out, and the centre too.", "Densities of states are of both spins, and are converged to about 5%, except beside narrow peaks and in dips. Those at the Fermi level are averaged over about 0.1 eV, so beside a steep edge they take in its tail.", "The rest of the states lies in shells that aren't named, such as most elements' outer s, or in no orbital, as between the atoms. Most metals' empty p shells aren't projected on, so their neighbours' counts and shares take in part of that weight.", "The empty d shell of Sr is projected on for the shares, and not for the counts.", "The d shell of Sr is wide enough to take in part of the neighbours' states, so its weight at the Fermi level can be too high.", "These states are calculated without spin–orbit coupling, which would split Ir 5d and Pt 5d."], "values": {"filled_shells": {"Ir 5d": {"electrons_per_atom": 8.2, "centre_eV": -2.95, "lower_mark_eV": -5.3, "upper_mark_eV": -1.3}, "Pt 5d": {"electrons_per_atom": 9.0, "centre_eV": -4.09, "lower_mark_eV": -5.8, "upper_mark_eV": -2.3}, "Ge 4s": {"electrons_per_atom": 1.5, "centre_eV": -9.31, "lower_mark_eV": -11.0, "upper_mark_eV": -3.3}, "Ge 4p": {"electrons_per_atom": 2.9, "centre_eV": -3.94, "lower_mark_eV": -6.6, "upper_mark_eV": -0.8}}, "states_at_the_fermi_level_per_eV_per_atom": 0.57, "mean_states_per_eV_per_atom_in_ranges_from_the_fermi_level": {"−1.5 to 0 eV": 0.43, "−0.3 to 0 eV": 0.49, "0 to 0.3 eV": 0.59, "0 to 1.5 eV": 0.48}, "shares_at_the_fermi_level_percent": {"Ir 5d": 33, "Ge 4p": 33, "Sr 4d": 17, "Pt 5d": 6, "Ge 4s": 3, "the rest": 8}, "states_at_the_fermi_level_per_eV_per_atom_of_its_element": {"Sr 4d": 0.48, "Ir 5d": 0.63, "Pt 5d": 0.34, "Ge 4s": 0.042, "Ge 4p": 0.47}}, "structure": {"cell": {"a": 4.269, "c": 10.386}, "sites": [["Sr", "2g", 0, 0.5, 0.2542], ["Ir", "1a", 0, 0, 0], ["Ir", "2g", 0, 0.5, 0.6249], ["Pt", "1b", 0.5, 0.5, 0], ["Ge", "1c", 0.5, 0.5, 0.5], ["Ge", "1d", 0, 0, 0.5], ["Ge", "2g", 0, 0.5, 0.8669]], "relaxed_in": "r²SCAN", "starting_structure": "a calculated one from the Alexandria database"}, "ground_state": {"method": "r²SCAN", "program": "our DFT code", "energy_above_hull_meV_per_atom": 78, "magnetic_order": "none"}, "notes_on_the_results": {"notes": ["Within 1.5 eV of the Fermi level the density of states, per eV and atom and averaged over about 0.1 eV, is highest (0.62) at +0.30 eV. Within 1.5 eV of the Fermi level it is lowest (0.29) at the upper end of that range."]}, "run_times": {"this_property": ["Our DFT code, r²SCAN single point with density of states, 2 runs (10 atoms, 256 k-points, 1,575-point k-mesh for the density of states): 35 to 42 s each on 16 vCPUs.", "Of these, the runs added for the analysis of the shells (methods run: r²SCAN) used 9.3 vCPU-minutes.", "Of these, the runs added for the analysis of the Fermi level (methods run: r²SCAN) used 11 vCPU-minutes.", "A calculation may also rest on runs that weren't added for it."]}}